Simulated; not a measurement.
{"formula": "Rb3AuBr6", "space_group": "Immm", "property": "refractive index and optical absorption", "method": {"name": "r²SCAN+rVV10 by independent particles, moved to HSE06's gap, without excitons, local fields, phonons or spin–orbit coupling", "program": "dft", "known_error": "In our tests on 54 crystals with direct gaps over 1.2 eV, it missed the refractive index measured below the gap by 3% on average, while Abbe numbers were about a quarter too high, and absorption near the edge was often only half the measured."}, "notes": ["If p, d or f levels of Au form a band edge, spin–orbit coupling mixes them, which can brighten a weak or forbidden transition, though not one that parity forbids, and can shrink the spread between polarisations.", "The onsets share the error of HSE06's gap. In our one test on a compound with trivalent Cu, Ag or Au, the mixed-valent AgO, HSE06's gap was a few tenths of an eV narrower than the measured one, though it often overstates other metals' gaps between d levels.", "Coordinates of k are in the reciprocal axes of the conventional cell."], "caution": "The crystal's structure or ground state is in some doubt; see the notes after the results.", "values": {"refractive_index_at_long_wavelengths": 2.15, "electronic_permittivity": 4.61, "refractive_index_at_589_nm": 2.84, "refractive_index_at_589_nm_by_polarisation": {"along a": 1.44, "along b": 3.43, "along c": 3.25}, "birefringence_at_long_wavelengths": 0.419, "birefringence_at_589_nm": 1.991, "abbe_number": null, "onset_of_direct_absorption_at_1_per_μm_eV": 1.65, "onset_above_band_gap_eV": 0.08, "onset_of_direct_absorption_at_10_per_μm_eV": 1.92, "direct_absorption_at_589_nm_per_μm": 47, "efficiency_of_an_ideal_solar_cell_0.5_μm_thick_by_direct_absorption_percent": 26.8}, "structure": {"cell": {"a": 4.85, "b": 7.315, "c": 19.576}, "sites": [["Rb", "2a", 0, 0, 0], ["Rb", "4j", 0.5, 0, 0.3071], ["Au", "2c", 0.5, 0.5, 0], ["Br", "4i", 0, 0, 0.1908], ["Br", "8l", 0, 0.2365, 0.411]], "relaxed_in": "r²SCAN+rVV10", "starting_structure": "a calculated one from the Alexandria database"}, "ground_state": {"method": "r²SCAN+rVV10", "program": "dft", "energy_above_hull_meV_per_atom": 23, "magnetic_order": "none"}, "notes_on_the_results": {"notes": ["Every transition is moved up by 0.58 eV, which makes the least direct gap 1.64 eV, as in HSE06. The band gap in HSE06 is 1.57 eV, and without phonons nothing is absorbed between the two.", "The transition across r²SCAN+rVV10's least direct gap, at the zone-boundary point k = (0, 0.5, 0.5), is forbidden or nearly so: its Kane energy 2|p|²/m is under 0.01 eV. The first transition at that point whose mean Kane energy is 1 eV or more lies 2.84 eV higher.", "Some polarisation reaches 1 per μm at 1.64 eV, and at 1.82 eV all of them do, a spread of 0.18 eV. By axis, it is first reached at 1.64 eV along a, 1.82 eV along b and 1.72 eV along c.", "Up to 9 eV, the mean ε₂, smoothed by 0.1 eV, has 6 peaks, of which the lowest in energy and the most prominent are 9.5 at 2.1 eV, 0.95 at 3.2 eV, 5.0 at 5.0 eV and 4.6 at 8.0 eV.", "Light of 589 nm lies above the direct gap, so the index there is the real part of a complex one, which we haven't tested and which can change fast with the wavelength. The mean index doesn't rise from 656 nm to 486, where it is 3.22 and 0.39, so it has no Abbe number.", "Sunlight (AM1.5G) offers 26.7 mA/cm² above the band gap of 1.57 eV, of which a film 500 nm thick on a mirror, with no reflection at its front, absorbs 23.0 by direct transitions. With only the radiative loss of a perfect absorber with that gap, a film's efficiency would be 26.8%.", "In hindsight, the test on AgO probably shows no error of HSE06's.", "The remaining notes are on the crystal's structure and ground state.", "The crystal's relaxation began in space group P2_1/c with 20 atoms in the primitive cell, and ended within 0.03 Å of the higher symmetry of space group Immm.", "Learned potentials relaxed some other structures of this formula and put them higher, and DFT didn't calculate them, so one may still be lower.", "In our tests on compounds of Rh, Ir, Pd, Pt or Au with oxygen or a halogen, so narrow a gap in r²SCAN+rVV10 was typically 45 to 65% narrower than HSE06's, which may itself be too wide."]}, "run_times": {"this_property": ["HSE06 single point with band energies (10 atoms, 48 k-points, bands at 4 k-points): 32 s on 16 vCPUs (Intel Xeon).", "r²SCAN+rVV10 single point with independent-particle optics (10 atoms, 48 k-points, 104 bands, k·p interpolation between the k-points): 51 s on 4 vCPUs (Intel Xeon).", "r²SCAN+rVV10 single point with independent-particle optics (10 atoms, 48 k-points, 1 k-point for the optics, 18 empty bands): 35 s on 4 vCPUs (Intel Xeon).", "Together these used 14 vCPU-minutes."]}}